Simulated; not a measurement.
{"material": "monolayer α-In₂Se₃ (octahedral In down) on Ni(100)", "family": "contacts to monolayer semiconductors", "design": {"channel": "octa-down-In2Se3", "contact": "Ni", "face": "(100)"}, "system": "monolayer α-In₂Se₃ (octahedral In down) on Ni(100)", "channel": "α-In₂Se₃ (octahedral In down)", "contact": "Ni", "contact_structure": "fcc", "contact_face": "(100)", "method": "One unstrained sheet on a slab of the contact, relaxed in r²SCAN+rVV10 by our DFT code, with 0.1 eV of Gaussian smearing, from a structure that the learned potential PET-MAD had chosen and relaxed. The free sheet's HSE06 band edges, with spin–orbit shifts from r²SCAN in VASP, are placed by the electrostatic potential at the sheet's innermost atoms. The values are the cells' weighted mean.", "check_against_measurements": {"summary": "Against published spectra of 18 monolayers on clean conductors (such as those of Bruix et al.), hole barriers were 0.20 eV off (root mean square, and 0.64 at worst), and the change from one channel to another 0.13 eV off, while three monolayer transistors' electron barriers (Xing et al. and Liu et al.) were 0.16 to 0.63 eV under the calculated ones. The change from one contact to another is much less sure: in those spectra it was 0.23 eV off, no better than predicting no change (0.20), and in devices, mostly of thicker flakes that were calculated as one sheet, it was 0.34 eV off against 0.42, a gain that rests on one laboratory's series, with only 5 of 14 large calculated changes measured at half their size or more. One more measured contact gave no result, as its relaxation didn't settle. A later comparison, with one spectrum each of MoSSe, WSSe, PtTe₂, phosphorene, arsenene and PbI₂ (such as that of Sakano et al.), was worse: their hole barriers were 0.38 eV off (0.73 for phosphorene), and a change of channel 0.41 eV, against 0.73 for predicting none. Beyond those, only the dichalcogenides of Mo and W, PtSe₂, InSe and GaSe were compared. The other properties, the metallic compounds and most of the other contacts weren't.", "properties": {"electron barrier": {"bar": "missed, with an error of 0.23 eV in a change of contact in spectra, against 0.20 for predicting no change, though it met the bar in devices and, over all the spectra, for a change of channel", "least_change_taken_as_resolved": "0.45 eV"}, "hole barrier": {"bar": "missed, with an error of 0.23 eV in a change of contact in spectra, against 0.20 for predicting no change, though it met the bar in devices and, over all the spectra, for a change of channel", "least_change_taken_as_resolved": "0.45 eV"}}, "failed": {"a barrier's change between two contacts, against spectra": "an error in a change of 0.23 eV, against a bar of 0.40 and 0.20 for predicting no change, though it beat that against devices"}}, "limits": "This is an ideal, clean and static contact to an undoped sheet, unlike a metal that is evaporated straight onto one. The free sheet's edges are moved rigidly, which leaves out the contact's screening of the gap and the mixing of their states. Barriers read from transistors can be far lower. Only pure Fe, Co and Ni have spin, and no charge density wave is looked for, though a contact's free top layer can relax into one. The sheet can shift one thin slab's work function by up to about 0.3 eV.", "notes": ["its edges are moved with the potential at its middle, so once carriers enter a band that lies on one side, the barriers can be off by about 0.3 eV"], "caution": "Some of these results are doubtful; see the notes after them.", "definitions": "The electron barrier is the sheet's conduction edge less the Fermi level, and the hole barrier the Fermi level less its valence edge. The spacing is between the two facing planes of atoms. The work of separation parts the two without letting either relax.", "free_sheet": {"structure": "α", "lattice_A": [4.028, 4.028], "ionisation_energy_eV": 6.893, "electron_affinity_eV": 5.355}, "values": {"electron_barrier_eV": 0.034, "hole_barrier_eV": 1.504, "work_function_of_slab_underside_eV": 5.094, "vacuum_level_change_on_adding_sheet_eV": -0.835, "rigid_work_of_separation_J_per_m2": 4.705, "spacing_between_outer_planes_A": 1.573}, "cells": [{"contact_thickness": "5 planes", "contact_strains": [0.0064, -0.0316], "area_A2": 70.25, "weight": 0.5, "values": {"electron_barrier_eV": 0.02, "hole_barrier_eV": 1.518, "work_function_of_slab_underside_eV": 5.092, "vacuum_level_change_on_adding_sheet_eV": -0.852, "rigid_work_of_separation_J_per_m2": 4.704, "spacing_between_outer_planes_A": 1.57}, "largest_force_eV_per_A": 0.036, "structure_from_learned_potential": {"cell_A": [[0.0, 6.976, 0.0], [-10.07, -3.488, 0.0], [0.0, 0.0, 30.396]], "symbols": ["Se", "In", "Se", "In", "Se", "Se", "In", "Se", "In", "Se", "Se", "In", "Se", "In", "Se", "Se", "In", "Se", "In", "Se", "Se", "In", "Se", "In", "Se", "Ni", "Ni", "Ni", "Ni", "Ni", "Ni", "Ni", "Ni", "Ni", "Ni", "Ni", "Ni", "Ni", "Ni", "Ni", "Ni", "Ni", "Ni", "Ni", "Ni", "Ni", "Ni", "Ni", "Ni", "Ni", "Ni", "Ni", "Ni", "Ni", "Ni", "Ni", "Ni", "Ni", "Ni", "Ni", "Ni", "Ni", "Ni", "Ni", "Ni", "Ni", "Ni", "Ni", "Ni", "Ni", "Ni", "Ni", "Ni", "Ni", "Ni", "Ni", "Ni", "Ni", "Ni", "Ni", "Ni", "Ni", "Ni", "Ni", "Ni"], "positions_A": [[-14.679, 4.414, 23.396], [-14.63, 6.691, 22.032], [-14.41, 6.499, 19.499], [-12.244, 5.216, 18.219], [-11.77, 3.493, 15.574], [-10.515, 4.383, 23.314], [-10.64, 6.69, 22.081], [-10.429, 6.882, 19.555], [-8.328, 5.649, 18.502], [-8.391, 3.499, 15.546], [-12.65, 7.803, 23.375], [-12.654, 10.207, 22.253], [-12.124, 9.96, 19.812], [-8.355, 6.897, 15.958], [-11.663, 6.994, 15.56], [-6.64, 4.331, 23.17], [-6.556, 6.709, 22.09], [-6.094, 6.573, 19.583], [-3.769, 5.311, 17.851], [-5.02, 3.483, 15.546], [-8.589, 7.956, 23.153], [-8.653, 10.235, 21.804], [-8.602, 10.121, 19.264], [-6.45, 8.888, 17.861], [-5.142, 6.987, 15.527], [-1.66, 5.234, 14.008], [-10.018, -0.009, 13.97], [-3.334, 3.496, 14.0], [-1.677, 1.745, 14.045], [-0.002, 0.005, 14.002], [-6.72, 3.477, 13.993], [-5.034, 1.744, 14.011], [-3.371, -0.014, 14.005], [-8.4, 1.721, 14.025], [-6.762, 0.004, 13.932], [-5.049, -1.75, 14.01], [-8.382, -1.744, 13.964], [-1.678, 0.0, 12.21], [-10.07, 1.744, 12.21], [-3.356, 5.232, 12.21], [-1.678, 3.488, 12.21], [-10.07, -1.744, 12.21], [-6.713, -1.744, 12.21], [-5.035, 3.488, 12.21], [-3.356, 1.744, 12.21], [-8.391, 3.488, 12.21], [-6.713, 1.744, 12.21], [-5.035, 0.0, 12.21], [-8.391, 0.0, 12.21], [-1.678, 1.744, 10.458], [-10.07, -3.488, 10.458], [-3.356, 0.0, 10.458], [-1.678, 5.232, 10.458], [-10.07, 0.0, 10.458], [-6.713, 0.0, 10.458], [-5.035, 5.232, 10.458], [-3.356, 3.488, 10.458], [-8.391, -1.744, 10.458], [-6.713, 3.488, 10.458], [-5.035, 1.744, 10.458], [-8.391, 1.744, 10.458], [-1.678, 3.488, 8.7], [-10.07, -1.744, 8.7], [-3.356, 1.744, 8.7], [-1.678, 0.0, 8.7], [-10.07, 1.744, 8.7], [-6.713, 1.744, 8.7], [-5.035, 0.0, 8.7], [-3.356, 5.232, 8.7], [-8.391, 0.0, 8.7], [-6.713, -1.744, 8.7], [-5.035, 3.488, 8.7], [-8.391, 3.488, 8.7], [-1.678, 5.232, 7.0], [-10.07, 0.0, 7.0], [-3.356, 3.488, 7.0], [-1.678, 1.744, 7.0], [-10.07, -3.488, 7.0], [-6.713, 3.488, 7.0], [-5.035, 1.744, 7.0], [-3.356, 0.0, 7.0], [-8.391, 1.744, 7.0], [-6.713, 0.0, 7.0], [-5.035, -1.744, 7.0], [-8.391, -1.744, 7.0]]}, "structure_after_dft": {"cell_A": [[0.0, 6.976, 0.0], [-10.07, -3.488, 0.0], [0.0, 0.0, 30.396]], "symbols": ["Se", "In", "Se", "In", "Se", "Se", "In", "Se", "In", "Se", "Se", "In", "Se", "In", "Se", "Se", "In", "Se", "In", "Se", "Se", "In", "Se", "In", "Se", "Ni", "Ni", "Ni", "Ni", "Ni", "Ni", "Ni", "Ni", "Ni", "Ni", "Ni", "Ni", "Ni", "Ni", "Ni", "Ni", "Ni", "Ni", "Ni", "Ni", "Ni", "Ni", "Ni", "Ni", "Ni", "Ni", "Ni", "Ni", "Ni", "Ni", "Ni", "Ni", "Ni", "Ni", "Ni", "Ni", "Ni", "Ni", "Ni", "Ni", "Ni", "Ni", "Ni", "Ni", "Ni", "Ni", "Ni", "Ni", "Ni", "Ni", "Ni", "Ni", "Ni", "Ni", "Ni", "Ni", "Ni", "Ni", "Ni", "Ni"], "positions_A": [[-15.016, 4.212, 23.447], [-15.108, 6.56, 22.228], [-15.048, 6.488, 19.698], [-13.027, 5.348, 17.999], [-11.745, 3.491, 15.572], [-11.049, 4.259, 23.15], [-11.102, 6.578, 21.96], [-11.074, 6.851, 19.46], [-8.948, 5.626, 18.488], [-8.399, 3.518, 15.534], [-13.046, 7.769, 23.296], [-13.13, 10.067, 21.976], [-12.843, 9.959, 19.496], [-8.387, 6.911, 16.004], [-11.63, 6.997, 15.568], [-7.151, 4.171, 23.364], [-7.049, 6.582, 22.354], [-6.862, 6.648, 19.832], [-4.915, 5.354, 18.191], [-5.026, 3.466, 15.565], [-9.148, 7.846, 23.245], [-9.05, 10.093, 21.846], [-9.148, 10.087, 19.31], [-6.955, 8.894, 18.0], [-5.113, 7.003, 15.552], [-1.671, 5.235, 14.006], [-10.018, 0.004, 13.957], [-3.335, 3.492, 13.994], [-1.669, 1.753, 14.03], [-0.007, 0.001, 13.976], [-6.708, 3.49, 13.982], [-5.035, 1.747, 13.985], [-3.36, 0.001, 13.988], [-8.393, 1.726, 13.996], [-6.757, -0.004, 13.964], [-5.033, -1.743, 14.03], [-8.392, -1.731, 13.948], [-1.678, 0.0, 12.21], [-10.07, 1.744, 12.21], [-3.356, 5.232, 12.21], [-1.678, 3.488, 12.21], [-10.07, -1.744, 12.21], [-6.713, -1.744, 12.21], [-5.035, 3.488, 12.21], [-3.356, 1.744, 12.21], [-8.391, 3.488, 12.21], [-6.713, 1.744, 12.21], [-5.035, 0.0, 12.21], [-8.391, 0.0, 12.21], [-1.678, 1.744, 10.458], [-10.07, -3.488, 10.458], [-3.356, 0.0, 10.458], [-1.678, 5.232, 10.458], [-10.07, 0.0, 10.458], [-6.713, 0.0, 10.458], [-5.035, 5.232, 10.458], [-3.356, 3.488, 10.458], [-8.391, -1.744, 10.458], [-6.713, 3.488, 10.458], [-5.035, 1.744, 10.458], [-8.391, 1.744, 10.458], [-1.678, 3.488, 8.681], [-10.07, -1.744, 8.681], [-3.356, 1.744, 8.681], [-1.678, 0.0, 8.681], [-10.07, 1.744, 8.681], [-6.713, 1.744, 8.681], [-5.035, 0.0, 8.681], [-3.356, 5.232, 8.681], [-8.391, 0.0, 8.681], [-6.713, -1.744, 8.681], [-5.035, 3.488, 8.681], [-8.391, 3.488, 8.681], [-1.678, 5.232, 6.976], [-10.07, 0.0, 6.976], [-3.356, 3.488, 6.976], [-1.678, 1.744, 6.976], [-10.07, -3.488, 6.976], [-6.713, 3.488, 6.976], [-5.035, 1.744, 6.976], [-3.356, 0.0, 6.976], [-8.391, 1.744, 6.976], [-6.713, 0.0, 6.976], [-5.035, -1.744, 6.976], [-8.391, -1.744, 6.976]]}}, {"contact_thickness": "6 planes", "contact_strains": [0.0064, -0.0316], "area_A2": 70.25, "weight": 0.5, "values": {"electron_barrier_eV": 0.049, "hole_barrier_eV": 1.489, "work_function_of_slab_underside_eV": 5.096, "vacuum_level_change_on_adding_sheet_eV": -0.819, "rigid_work_of_separation_J_per_m2": 4.705, "spacing_between_outer_planes_A": 1.576}, "largest_force_eV_per_A": 0.035, "structure_from_learned_potential": {"cell_A": [[0.0, 6.976, 0.0], [-10.07, -3.488, 0.0], [0.0, 0.0, 32.096]], "symbols": ["Se", "In", "Se", "In", "Se", "Se", "In", "Se", "In", "Se", "Se", "In", "Se", "In", "Se", "Se", "In", "Se", "In", "Se", "Se", "In", "Se", "In", "Se", "Ni", "Ni", "Ni", "Ni", "Ni", "Ni", "Ni", "Ni", "Ni", "Ni", "Ni", "Ni", "Ni", "Ni", "Ni", "Ni", "Ni", "Ni", "Ni", "Ni", "Ni", "Ni", "Ni", "Ni", "Ni", "Ni", "Ni", "Ni", "Ni", "Ni", "Ni", "Ni", "Ni", "Ni", "Ni", "Ni", "Ni", "Ni", "Ni", "Ni", "Ni", "Ni", "Ni", "Ni", "Ni", "Ni", "Ni", "Ni", "Ni", "Ni", "Ni", "Ni", "Ni", "Ni", "Ni", "Ni", "Ni", "Ni", "Ni", "Ni", "Ni", "Ni", "Ni", "Ni", "Ni", "Ni", "Ni", "Ni", "Ni", "Ni", "Ni", "Ni"], "positions_A": [[-14.597, 4.366, 25.094], [-14.55, 6.63, 23.719], [-14.445, 6.5, 21.184], [-12.25, 5.243, 19.944], [-11.766, 3.502, 17.329], [-10.457, 4.307, 25.074], [-10.562, 6.619, 23.852], [-10.427, 6.863, 21.331], [-8.354, 5.605, 20.253], [-8.399, 3.5, 17.303], [-12.594, 7.742, 25.096], [-12.572, 10.137, 23.972], [-12.136, 9.962, 21.504], [-8.358, 6.873, 17.727], [-11.66, 6.999, 17.327], [-6.539, 4.268, 24.903], [-6.479, 6.644, 23.816], [-6.127, 6.592, 21.297], [-3.833, 5.342, 19.62], [-5.021, 3.482, 17.298], [-8.507, 7.864, 24.938], [-8.572, 10.151, 23.601], [-8.592, 10.089, 21.06], [-6.502, 8.895, 19.536], [-5.124, 6.986, 17.291], [-1.66, 5.235, 15.767], [-10.02, -0.003, 15.732], [-3.33, 3.498, 15.763], [-1.673, 1.753, 15.801], [-0.0, 0.0, 15.752], [-6.723, 3.476, 15.749], [-5.031, 1.741, 15.763], [-3.367, -0.014, 15.763], [-8.396, 1.715, 15.792], [-6.758, 0.003, 15.707], [-5.051, -1.749, 15.77], [-8.385, -1.744, 15.722], [-1.678, 0.0, 13.971], [-10.07, 1.744, 13.971], [-3.356, 5.232, 13.971], [-1.678, 3.488, 13.971], [-10.07, -1.744, 13.971], [-6.713, -1.744, 13.971], [-5.035, 3.488, 13.971], [-3.356, 1.744, 13.971], [-8.391, 3.488, 13.971], [-6.713, 1.744, 13.971], [-5.035, 0.0, 13.971], [-8.391, 0.0, 13.971], [-1.678, 1.744, 12.217], [-10.07, -3.488, 12.217], [-3.356, 0.0, 12.217], [-1.678, 5.232, 12.217], [-10.07, 0.0, 12.217], [-6.713, 0.0, 12.217], [-5.035, 5.232, 12.217], [-3.356, 3.488, 12.217], [-8.391, -1.744, 12.217], [-6.713, 3.488, 12.217], [-5.035, 1.744, 12.217], [-8.391, 1.744, 12.217], [-1.678, 3.488, 10.46], [-10.07, -1.744, 10.46], [-3.356, 1.744, 10.46], [-1.678, 0.0, 10.46], [-10.07, 1.744, 10.46], [-6.713, 1.744, 10.46], [-5.035, 0.0, 10.46], [-3.356, 5.232, 10.46], [-8.391, 0.0, 10.46], [-6.713, -1.744, 10.46], [-5.035, 3.488, 10.46], [-8.391, 3.488, 10.46], [-1.678, 5.232, 8.701], [-10.07, 0.0, 8.701], [-3.356, 3.488, 8.701], [-1.678, 1.744, 8.701], [-10.07, -3.488, 8.701], [-6.713, 3.488, 8.701], [-5.035, 1.744, 8.701], [-3.356, 0.0, 8.701], [-8.391, 1.744, 8.701], [-6.713, 0.0, 8.701], [-5.035, -1.744, 8.701], [-8.391, -1.744, 8.701], [-1.678, 0.0, 7.0], [-10.07, 1.744, 7.0], [-3.356, 5.232, 7.0], [-1.678, 3.488, 7.0], [0.0, 1.744, 7.0], [-6.713, -1.744, 7.0], [-5.035, 3.488, 7.0], [-3.356, 1.744, 7.0], [-8.391, 3.488, 7.0], [-6.713, 1.744, 7.0], [-5.035, 0.0, 7.0], [-8.391, 0.0, 7.0]]}, "structure_after_dft": {"cell_A": [[0.0, 6.976, 0.0], [-10.07, -3.488, 0.0], [0.0, 0.0, 32.096]], "symbols": ["Se", "In", "Se", "In", "Se", "Se", "In", "Se", "In", "Se", "Se", "In", "Se", "In", "Se", "Se", "In", "Se", "In", "Se", "Se", "In", "Se", "In", "Se", "Ni", "Ni", "Ni", "Ni", "Ni", "Ni", "Ni", "Ni", "Ni", "Ni", "Ni", "Ni", "Ni", "Ni", "Ni", "Ni", "Ni", "Ni", "Ni", "Ni", "Ni", "Ni", "Ni", "Ni", "Ni", "Ni", "Ni", "Ni", "Ni", "Ni", "Ni", "Ni", "Ni", "Ni", "Ni", "Ni", "Ni", "Ni", "Ni", "Ni", "Ni", "Ni", "Ni", "Ni", "Ni", "Ni", "Ni", "Ni", "Ni", "Ni", "Ni", "Ni", "Ni", "Ni", "Ni", "Ni", "Ni", "Ni", "Ni", "Ni", "Ni", "Ni", "Ni", "Ni", "Ni", "Ni", "Ni", "Ni", "Ni", "Ni", "Ni", "Ni"], "positions_A": [[-14.562, 4.294, 25.172], [-14.577, 6.617, 23.891], [-14.546, 6.506, 21.356], [-12.47, 5.281, 19.89], [-11.746, 3.473, 17.326], [-10.478, 4.326, 25.043], [-10.578, 6.613, 23.781], [-10.548, 6.858, 21.272], [-8.444, 5.626, 20.259], [-8.4, 3.514, 17.294], [-12.546, 7.762, 25.107], [-12.569, 10.124, 23.91], [-12.209, 9.992, 21.446], [-8.344, 6.931, 17.746], [-11.63, 7.004, 17.338], [-6.58, 4.273, 25.049], [-6.487, 6.633, 23.911], [-6.217, 6.579, 21.39], [-4.028, 5.34, 19.793], [-5.029, 3.485, 17.321], [-8.55, 7.865, 24.939], [-8.539, 10.168, 23.647], [-8.627, 10.11, 21.113], [-6.535, 8.891, 19.687], [-5.125, 6.995, 17.306], [-1.672, 5.231, 15.75], [-10.018, 0.002, 15.721], [-3.333, 3.492, 15.747], [-1.668, 1.752, 15.791], [-0.005, 0.001, 15.732], [-6.711, 3.493, 15.738], [-5.038, 1.749, 15.752], [-3.362, 0.001, 15.745], [-8.39, 1.727, 15.754], [-6.751, -0.006, 15.697], [-5.035, -1.742, 15.771], [-8.391, -1.734, 15.7], [-1.678, 0.0, 13.965], [-10.07, 1.744, 13.965], [-3.356, 5.232, 13.965], [-1.678, 3.488, 13.965], [-10.07, -1.744, 13.965], [-6.713, -1.744, 13.965], [-5.035, 3.488, 13.965], [-3.356, 1.744, 13.965], [-8.391, 3.488, 13.965], [-6.713, 1.744, 13.965], [-5.035, 0.0, 13.965], [-8.391, 0.0, 13.965], [-1.678, 1.744, 12.215], [-10.07, -3.488, 12.215], [-3.356, 0.0, 12.215], [-1.678, 5.232, 12.215], [-10.07, 0.0, 12.215], [-6.713, 0.0, 12.215], [-5.035, 5.232, 12.215], [-3.356, 3.488, 12.215], [-8.391, -1.744, 12.215], [-6.713, 3.488, 12.215], [-5.035, 1.744, 12.215], [-8.391, 1.744, 12.215], [-1.678, 3.488, 10.456], [-10.07, -1.744, 10.456], [-3.356, 1.744, 10.456], [-1.678, 0.0, 10.456], [-10.07, 1.744, 10.456], [-6.713, 1.744, 10.456], [-5.035, 0.0, 10.456], [-3.356, 5.232, 10.456], [-8.391, 0.0, 10.456], [-6.713, -1.744, 10.456], [-5.035, 3.488, 10.456], [-8.391, 3.488, 10.456], [-1.678, 5.232, 8.677], [-10.07, 0.0, 8.677], [-3.356, 3.488, 8.677], [-1.678, 1.744, 8.677], [-10.07, -3.488, 8.677], [-6.713, 3.488, 8.677], [-5.035, 1.744, 8.677], [-3.356, 0.0, 8.677], [-8.391, 1.744, 8.677], [-6.713, 0.0, 8.677], [-5.035, -1.744, 8.677], [-8.391, -1.744, 8.677], [-1.678, 0.0, 6.976], [-10.07, 1.744, 6.976], [-3.356, 5.232, 6.976], [-1.678, 3.488, 6.976], [0.0, 1.744, 6.976], [-6.713, -1.744, 6.976], [-5.035, 3.488, 6.976], [-3.356, 1.744, 6.976], [-8.391, 3.488, 6.976], [-6.713, 1.744, 6.976], [-5.035, 0.0, 6.976], [-8.391, 0.0, 6.976]]}}], "notes_on_the_results": {"notes": ["the sheet is polar, so its ionisation energy and affinity are those of the side that faces the contact; on the free sheet's far side the vacuum level differs from that side's by −1.36 eV, in r²SCAN", "in the slab's own method the sheet's conduction edge lies at −0.10 eV from the Fermi level, so with 0.1 eV of smearing electrons enter that band and hold the Fermi level there; the electron barrier uses HSE06's edge with its spin–orbit shift, which lies at +0.13 eV from that one", "a bond in the sheet has changed by over 10%, so the barriers only say where the free sheet's edges would lie"]}, "run_times": ["starting structure from the learned potential PET-MAD, 2 runs (85 to 97 atoms): 122 to 135 s each on 16 vCPUs (AMD EPYC).", "r²SCAN+rVV10 relaxation in our DFT code, 2 runs (85 to 97 atoms): 1,752 to 3,369 s each on 60 vCPUs (Intel Xeon).", "r²SCAN+rVV10 single point in our DFT code, 2 runs (85 to 97 atoms): 2,155 to 3,461 s each on 60 vCPUs (Intel Xeon).", "r²SCAN+rVV10 single points on the whole and its two parts in our DFT code, 2 runs (85 to 97 atoms): 1,182 to 1,368 s each on 60 vCPUs (AMD EPYC, Intel Xeon)."]}